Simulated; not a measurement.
{"formula": "ZnGaVO4", "space_group": "C2/m", "property": "orbital make-up of the electronic states", "method": {"name": "r²SCAN+U (U = 1 eV on V), with Löwdin's projections of the states", "program": "our DFT code", "known_error": "In our tests on eleven compounds of Cr to Ni, VASP's U, which acts on other orbitals than our DFT code's, gave the d states 1 to 9 points more of the valence edge, in one made the lowest empty state another band's, and moved the d states' centre up by up to 0.4 eV and the anion's p down by up to 0.6 in the five where those were compared, while another choice of orbitals often changes a share by 10 to 60% of itself."}, "notes": ["Our DFT code projects the states on free atoms' orbitals, made orthogonal by Löwdin's method, and our own script averages over energy, so counts and shares are approximate.", "A shell's centre is the mean energy of the middle 80% of its filled states, over all its element's atoms, and its marks are the means around their 10% and 90% points. Its count includes its share of the bonds, so a formally empty shell has one too.", "What a shell has below the lowest energy that is counted, as in the 2s bands of N, O and F, is left out, so its count can be short.", "In our tests against measurement (in arXiv:1505.05245 and arXiv:2007.11150), r²SCAN put the d states of Zn and Cd 1.6 to 3.2 eV too high.", "Energies are from the valence-band top, and states are counted down to −12 eV, or −17 for Zn 3d and Ga 4s. A shell may have gaps between its marks, so its centre is a mean and needn't be a level. Weight in a distant band can pull a mark far out, and the centre too.", "The U lowers the filled states of the shell that it acts on and raises the empty ones, so these figures depend on its size.", "The shares of the highest filled and the lowest empty state are means over any states that are degenerate with them. Those within 0.3 eV can differ, since a flatter band nearby can outweigh that state.", "The rest of the states lies in shells that aren't named, such as most elements' outer s, or in no orbital, as between the atoms. Most metals' empty p shells aren't projected on, so their neighbours' counts and shares take in part of that weight.", "The remaining notes are on the crystal's structure and ground state.", "In our tests on oxides, the gap in r²SCAN with a U missed measured ones by 0.5 eV on average, and was about as often too wide as too narrow.", "r²SCAN+U can choose the wrong magnetic order, or give one to a crystal that really has none.", "With a U, an order of the d orbitals can distort a crystal far more than it really does."], "caution": "The crystal's structure or ground state is in some doubt; see the notes after the results.", "values": {"filled_shells": {"Zn 3d": {"electrons_per_atom": 9.9, "centre_eV": -5.73, "lower_mark_eV": -6.7, "upper_mark_eV": -3.5}, "Ga 4s": {"electrons_per_atom": 0.5, "centre_eV": -7.12, "lower_mark_eV": -8.0, "upper_mark_eV": -3.7}, "Ga 4p": {"electrons_per_atom": 0.7, "centre_eV": -5.38, "lower_mark_eV": -7.0, "upper_mark_eV": -3.4}, "V 3d": {"electrons_per_atom": 3.1, "centre_eV": -2.09, "lower_mark_eV": -6.1, "upper_mark_eV": -0.1}, "O 2p": {"electrons_per_atom": 5.1, "centre_eV": -4.2, "lower_mark_eV": -6.9, "upper_mark_eV": -2.3}}, "shares_within_0.3_eV_of_the_valence_band_top_percent": {"V 3d": 79, "O 2p": 17, "Ga 4s": 1, "Zn 3d": 1, "Ga 4p": 1, "the rest": 2}, "shares_within_0.3_eV_of_the_conduction_band_bottom_percent": {"V 3d": 84, "O 2p": 12, "Ga 4s": 1, "the rest": 2}, "shares_of_the_highest_filled_state_percent": {"V 3d": 76, "O 2p": 19, "Ga 4s": 2, "Zn 3d": 1, "Ga 4p": 1, "the rest": 2}, "shares_of_the_lowest_empty_state_percent": {"V 3d": 83, "O 2p": 9, "Ga 4s": 2, "the rest": 5}}, "structure": {"cell": {"a": 10.323, "b": 5.893, "c": 5.875, "beta": 124.44}, "sites": [["Zn", "4i", 0.3759, 0, 0.6259], ["Ga", "2a", 0, 0, 0], ["Ga", "2c", 0, 0, 0.5], ["V", "4e", 0.25, 0.25, 0], ["O", "4i", 0.2347, 0, 0.7538], ["O", "4i", 0.2376, 0, 0.2171], ["O", "8j", 0.0087, 0.2259, 0.7594]], "relaxed_in": "r²SCAN+U (U = 1 eV on V)", "starting_structure": "a calculated one from the Alexandria database"}, "ground_state": {"method": "r²SCAN+U", "program": "our DFT code", "energy_above_hull_meV_per_atom": 16, "magnetic_order": "antiferromagnetic"}, "notes_on_the_results": {"notes": ["The remaining notes are on the crystal's structure and ground state.", "The crystal's structure is within 0.1 Å of space group Imma.", "The crystal's relaxation began in space group Imma with 14 atoms in the primitive cell, and didn't keep that symmetry.", "The electrons with a U may settle in several states, and this is the lowest that a search found in this cell."]}, "run_times": {"this_property": ["Our DFT code, r²SCAN+U single point with density of states (28 atoms, 75 k-points, 700-point k-mesh for the density of states, spin-polarised): 2.5 min on 16 vCPUs (AMD EPYC)."]}}